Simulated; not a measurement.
{"material": "Zn₀.₁₂₅Mg₀.₈₇₅S₀.₈₇₅Se₀.₁₂₅/Ge₀.₉₃₇₅Sn₀.₀₆₂₅ on GaAs(110)", "family": "junctions between semiconductors of different families", "design": {"substrate": "GaAs", "face": "110", "first": "Zn0.125Mg0.875S0.875Se0.125", "second": "Ge0.9375Sn0.0625"}, "junction": "Zn₀.₁₂₅Mg₀.₈₇₅S₀.₈₇₅Se₀.₁₂₅/Ge₀.₉₃₇₅Sn₀.₀₆₂₅ on GaAs(110)", "substrate": "GaAs", "face": "110", "method": "VASP. Each layer is strained to the substrate's lattice and relaxed in r²SCAN+rVV10. Its band edges are HSE06's, plus the shift that spin–orbit coupling gives the valence edge in r²SCAN. A superlattice of the two, relaxed in r²SCAN, lines them up. An alloy's conduction edge is the centre of its lowest unfolded valley. Its valence edge comes from the centre of its cell's three top levels, split again by the standard three-band formula, with its parents' calculated splitting under this strain and the cell's own strength of spin–orbit coupling.", "check_against_measurements": {"summary": "Against 14 measured junctions between families, the barrier for holes missed by 0.38 eV on average and by up to 0.75. Ten have germanium or its tin alloy as one side, six of them from one laboratory, and all ten steps came out too large in size. Only two join a III–V to a II–VI, and both came out about 0.2 eV too small. The other two, with silicon and copper chloride, came out 0.6 eV too small, and silicon-rich layers were left out of these rules after that was seen. Ten were measured on (001), where the offset depends on the interface's make-up, and all were calculated on (110). Barriers for electrons missed by 0.34 on average, their changes were no better than predicting none, and the gaps weren't scored.", "properties": {"barrier for holes": {"bar": "missed, with values 0.38 eV off on average against a bar of 0.34, though its error in a change is 0.17 where predicting no change has 0.49", "least_change_taken_as_resolved": "0.65 eV"}}, "failed": {"barrier for electrons": "an error in a change of 0.34 eV, against a bar of 0.17 and 0.33 for predicting no change"}}, "limits": "The atoms are at rest and the interfaces abrupt. Each layer is taken as coherent and uniform, whether or not it could be grown so. This method's gaps are mostly too small, by up to about 0.3 eV in cubic III–V compounds, 0.5 in cubic II–VI ones and 0.9 in ZnO, so it can close a narrow gap that is really open. Real interfaces between families mix and dope each other, which is left out. Against the centre of the top levels in cells of 256 atoms, in r²SCAN without spin–orbit coupling, an alloy's valence edge was mostly within 0.04 eV, but up to 0.12 too low in alloys of very unlike anions, whose highest, partly localised level lay up to 0.18 above it. The small cell also mixes the valleys, so the conduction edge can lie 0.3 eV above the cell's lowest level, and is then uncertain by about 0.1.", "definition": "A barrier is the step in energy that a carrier meets in passing from the first layer into the second, as the mean of the superlattice's two interfaces. For electrons it is the second layer's conduction edge less the first's, and for holes the first layer's valence edge less the second's.", "barriers_eV": {"HSE06": {"electrons": -0.436, "holes": -3.051}, "HSE06 with spin–orbit coupling": {"electrons": -0.436, "holes": -3.095}}, "alignment_as_calculated": "of type I, with both carriers in the second layer, though its smaller barrier is near enough to zero for the method's error to change the type", "first_layer": {"material": "Zn0.125Mg0.875S0.875Se0.125", "cell": "one special quasirandom structure of 32 atoms", "unstrained_a_by_Vegards_law_A": 5.648, "mean_strain_in_plane_percent": 0.05, "strain_along_growth_axis_percent": 0.05, "mean_tensile_stress_in_plane_GPa": 0.1, "mean_bond_lengths_A": {"Mg–S": 2.447, "Mg–Se": 2.534, "Zn–S": 2.365, "Zn–Se": 2.447}, "band_gap_eV": {"HSE06": 4.073, "HSE06 with spin–orbit coupling": 4.014}, "HSE06_valleys_above_conduction_edge_eV": {"Γ": [0.0], "X": [0.5, 0.5, 0.5], "Δ": [0.7, 0.69, 0.68], "L": [1.67, 1.68, 1.68, 1.66]}, "splitting_of_top_two_valence_bands_from_its_parents_under_this_strain_eV": 0.003, "small_cells_own_highest_level_above_the_valence_edge_eV": 0.037, "structure_before_relaxing": {"cell_A": [[7.992, 0.0, 0.0], [0.0, 11.302, 0.0], [0.0, 0.0, 7.985]], "symbols": ["Zn", "S", "Mg", "S", "Mg", "S", "Mg", "S", "Mg", "S", "Zn", "S", "Mg", "S", "Mg", "Se", "Mg", "S", "Mg", "S", "Mg", "S", "Mg", "S", "Mg", "S", "Mg", "S", "Mg", "Se", "Mg", "S"], "positions_A": [[0.0, 0.0, 0.998], [0.0, 1.413, 2.994], [1.998, 2.826, 2.994], [1.998, 4.238, 0.998], [0.0, 0.0, 4.991], [0.0, 1.413, 6.987], [1.998, 2.826, 6.987], [1.998, 4.238, 4.991], [0.0, 5.651, 0.998], [0.0, 7.064, 2.994], [1.998, 8.476, 2.994], [1.998, 9.889, 0.998], [0.0, 5.651, 4.991], [0.0, 7.064, 6.987], [1.998, 8.476, 6.987], [1.998, 9.889, 4.991], [3.996, 0.0, 0.998], [3.996, 1.413, 2.994], [5.994, 2.826, 2.994], [5.994, 4.238, 0.998], [3.996, 0.0, 4.991], [3.996, 1.413, 6.987], [5.994, 2.826, 6.987], [5.994, 4.238, 4.991], [3.996, 5.651, 0.998], [3.996, 7.064, 2.994], [5.994, 8.476, 2.994], [5.994, 9.889, 0.998], [3.996, 5.651, 4.991], [3.996, 7.064, 6.987], [5.994, 8.476, 6.987], [5.994, 9.889, 4.991]]}, "structure_after_relaxing": {"cell_A": [[7.992, 0.0, 0.0], [0.0, 11.302, 0.0], [0.0, 0.0, 7.991]], "symbols": ["Zn", "S", "Mg", "S", "Mg", "S", "Mg", "S", "Mg", "S", "Zn", "S", "Mg", "S", "Mg", "Se", "Mg", "S", "Mg", "S", "Mg", "S", "Mg", "S", "Mg", "S", "Mg", "S", "Mg", "Se", "Mg", "S"], "positions_A": [[0.014, 0.001, 1.014], [-0.006, 1.387, 2.918], [1.993, 2.798, 2.973], [1.989, 4.229, 1.007], [-0.052, 0.063, 4.969], [0.0, 1.362, 7.061], [1.997, 2.799, 7.017], [1.987, 4.195, 4.986], [0.002, 5.654, 1.017], [0.03, 7.097, 2.989], [1.961, 8.45, 2.938], [1.93, 9.911, 1.077], [0.011, 5.651, 4.979], [-0.006, 7.039, 6.999], [1.935, 8.497, 7.076], [1.984, 9.863, 4.936], [3.994, -0.026, 1.024], [4.001, 1.421, 2.981], [5.998, 2.801, 2.969], [6.001, 4.239, 1.012], [4.049, 0.033, 4.975], [3.995, 1.391, 7.01], [5.994, 2.802, 7.019], [6.009, 4.206, 4.98], [3.994, 5.619, 1.079], [3.938, 7.136, 2.982], [5.997, 8.506, 2.971], [6.066, 9.961, 1.006], [3.992, 5.618, 4.913], [4.02, 7.07, 7.002], [6.079, 8.551, 7.003], [6.006, 9.904, 4.975]]}}, "second_layer": {"material": "Ge0.9375Sn0.0625", "cell": "one special quasirandom structure of 32 atoms", "unstrained_a_by_Vegards_law_A": 5.705, "mean_strain_in_plane_percent": -0.95, "strain_along_growth_axis_percent": 0.6, "mean_tensile_stress_in_plane_GPa": -1.8, "mean_bond_lengths_A": {"Ge–Ge": 2.445, "Ge–Sn": 2.568}, "band_gap_eV": {"HSE06": 0.586, "HSE06 with spin–orbit coupling": 0.483}, "HSE06_valleys_above_conduction_edge_eV": {"L": [0.16, 0.18, 0.0, 0.01], "Γ": [0.06], "Δ": [0.37, 0.37, 0.26], "X": [0.48, 0.53, 0.35]}, "splitting_of_top_two_valence_bands_from_its_parents_under_this_strain_eV": 0.074, "small_cells_own_highest_level_above_the_valence_edge_eV": 0.001, "structure_before_relaxing": {"cell_A": [[7.992, 0.0, 0.0], [0.0, 11.302, 0.0], [0.0, 0.0, 8.114]], "symbols": ["Ge", "Ge", "Ge", "Ge", "Ge", "Ge", "Ge", "Ge", "Ge", "Ge", "Ge", "Ge", "Ge", "Sn", "Ge", "Ge", "Ge", "Ge", "Ge", "Ge", "Ge", "Ge", "Ge", "Ge", "Ge", "Ge", "Ge", "Ge", "Ge", "Ge", "Ge", "Sn"], "positions_A": [[0.0, 0.0, 1.014], [0.0, 1.413, 3.043], [1.998, 2.826, 3.043], [1.998, 4.238, 1.014], [0.0, 0.0, 5.071], [0.0, 1.413, 7.1], [1.998, 2.826, 7.1], [1.998, 4.238, 5.071], [0.0, 5.651, 1.014], [0.0, 7.064, 3.043], [1.998, 8.476, 3.043], [1.998, 9.889, 1.014], [0.0, 5.651, 5.071], [0.0, 7.064, 7.1], [1.998, 8.476, 7.1], [1.998, 9.889, 5.071], [3.996, 0.0, 1.014], [3.996, 1.413, 3.043], [5.994, 2.826, 3.043], [5.994, 4.238, 1.014], [3.996, 0.0, 5.071], [3.996, 1.413, 7.1], [5.994, 2.826, 7.1], [5.994, 4.238, 5.071], [3.996, 5.651, 1.014], [3.996, 7.064, 3.043], [5.994, 8.476, 3.043], [5.994, 9.889, 1.014], [3.996, 5.651, 5.071], [3.996, 7.064, 7.1], [5.994, 8.476, 7.1], [5.994, 9.889, 5.071]]}, "structure_after_relaxing": {"cell_A": [[7.992, 0.0, 0.0], [0.0, 11.302, 0.0], [0.0, 0.0, 8.116]], "symbols": ["Ge", "Ge", "Ge", "Ge", "Ge", "Ge", "Ge", "Ge", "Ge", "Ge", "Ge", "Ge", "Ge", "Sn", "Ge", "Ge", "Ge", "Ge", "Ge", "Ge", "Ge", "Ge", "Ge", "Ge", "Ge", "Ge", "Ge", "Ge", "Ge", "Ge", "Ge", "Sn"], "positions_A": [[0.003, 0.005, 1.016], [0.017, 1.43, 3.031], [2.015, 2.831, 3.028], [2.012, 4.207, 1.03], [0.086, 0.081, 5.074], [0.017, 1.43, 7.117], [1.998, 2.854, 7.117], [2.012, 4.212, 5.056], [0.013, 5.557, 1.098], [0.019, 7.028, 3.023], [2.002, 8.483, 3.04], [2.015, 9.907, 1.027], [-0.002, 5.582, 4.983], [0.014, 7.034, 7.114], [2.08, 8.564, 7.098], [2.018, 9.917, 5.055], [3.995, 0.028, 1.034], [3.981, 1.429, 3.031], [5.978, 2.808, 3.044], [5.976, 4.208, 1.03], [3.917, 0.106, 5.061], [3.981, 1.433, 7.119], [5.995, 2.832, 7.101], [5.978, 4.21, 5.055], [3.976, 5.635, 1.015], [3.981, 7.034, 3.026], [5.996, 8.401, 2.957], [5.978, 9.903, 1.037], [3.995, 5.659, 5.071], [3.973, 7.042, 7.119], [5.902, 8.483, 7.198], [5.982, 9.898, 5.059]]}}, "superlattice_before_relaxing": {"cell_A": [[7.992, 0.0, 0.0], [0.0, 11.302, 0.0], [0.0, 0.0, 32.215]], "symbols": ["Zn", "S", "Mg", "S", "Mg", "S", "Mg", "S", "Mg", "S", "Zn", "S", "Mg", "S", "Mg", "Se", "Mg", "S", "Mg", "S", "Mg", "S", "Mg", "S", "Mg", "S", "Mg", "S", "Mg", "Se", "Mg", "S", "Zn", "S", "Mg", "S", "Mg", "S", "Mg", "S", "Mg", "S", "Zn", "S", "Mg", "S", "Mg", "Se", "Mg", "S", "Mg", "S", "Mg", "S", "Mg", "S", "Mg", "S", "Mg", "S", "Mg", "Se", "Mg", "S", "Ge", "Ge", "Ge", "Ge", "Ge", "Ge", "Ge", "Ge", "Ge", "Ge", "Ge", "Ge", "Ge", "Sn", "Ge", "Ge", "Ge", "Ge", "Ge", "Ge", "Ge", "Ge", "Ge", "Ge", "Ge", "Ge", "Ge", "Ge", "Ge", "Ge", "Ge", "Sn", "Ge", "Ge", "Ge", "Ge", "Ge", "Ge", "Ge", "Ge", "Ge", "Ge", "Ge", "Ge", "Ge", "Sn", "Ge", "Ge", "Ge", "Ge", "Ge", "Ge", "Ge", "Ge", "Ge", "Ge", "Ge", "Ge", "Ge", "Ge", "Ge", "Ge", "Ge", "Sn"], "positions_A": [[0.014, 0.001, 1.014], [7.986, 1.387, 2.918], [1.993, 2.798, 2.973], [1.989, 4.229, 1.007], [7.94, 0.063, 4.969], [0.0, 1.362, 7.061], [1.997, 2.799, 7.017], [1.987, 4.195, 4.986], [0.002, 5.654, 1.017], [0.03, 7.097, 2.989], [1.961, 8.45, 2.938], [1.93, 9.911, 1.077], [0.011, 5.651, 4.979], [7.986, 7.039, 6.999], [1.935, 8.497, 7.076], [1.984, 9.863, 4.936], [3.994, 11.276, 1.024], [4.001, 1.421, 2.981], [5.998, 2.801, 2.969], [6.001, 4.239, 1.012], [4.049, 0.033, 4.975], [3.995, 1.391, 7.01], [5.994, 2.802, 7.019], [6.009, 4.206, 4.98], [3.994, 5.619, 1.079], [3.938, 7.136, 2.982], [5.997, 8.506, 2.971], [6.066, 9.961, 1.006], [3.992, 5.618, 4.913], [4.02, 7.07, 7.002], [6.079, 8.551, 7.003], [6.006, 9.904, 4.975], [0.014, 0.001, 9.005], [7.986, 1.387, 10.909], [1.993, 2.798, 10.964], [1.989, 4.229, 8.998], [7.94, 0.063, 12.96], [0.0, 1.362, 15.053], [1.997, 2.799, 15.008], [1.987, 4.195, 12.977], [0.002, 5.654, 9.008], [0.03, 7.097, 10.98], [1.961, 8.45, 10.929], [1.93, 9.911, 9.068], [0.011, 5.651, 12.971], [7.986, 7.039, 14.99], [1.935, 8.497, 15.067], [1.984, 9.863, 12.927], [3.994, 11.276, 9.015], [4.001, 1.421, 10.972], [5.998, 2.801, 10.96], [6.001, 4.239, 9.003], [4.049, 0.033, 12.966], [3.995, 1.391, 15.001], [5.994, 2.802, 15.01], [6.009, 4.206, 12.971], [3.994, 5.619, 9.07], [3.938, 7.136, 10.973], [5.997, 8.506, 10.963], [6.066, 9.961, 8.997], [3.992, 5.618, 12.904], [4.02, 7.07, 14.993], [6.079, 8.551, 14.995], [6.006, 9.904, 12.966], [0.003, 0.005, 16.998], [0.017, 1.43, 19.013], [2.015, 2.831, 19.01], [2.012, 4.207, 17.012], [0.086, 0.081, 21.056], [0.017, 1.43, 23.099], [1.998, 2.854, 23.099], [2.012, 4.212, 21.038], [0.013, 5.557, 17.08], [0.019, 7.028, 19.006], [2.002, 8.483, 19.023], [2.015, 9.907, 17.01], [7.99, 5.582, 20.965], [0.014, 7.034, 23.096], [2.08, 8.564, 23.081], [2.018, 9.917, 21.038], [3.995, 0.028, 17.016], [3.981, 1.429, 19.013], [5.978, 2.808, 19.026], [5.976, 4.208, 17.012], [3.917, 0.106, 21.043], [3.981, 1.433, 23.101], [5.995, 2.832, 23.083], [5.978, 4.21, 21.037], [3.976, 5.635, 16.997], [3.981, 7.034, 19.008], [5.996, 8.401, 18.939], [5.978, 9.903, 17.019], [3.995, 5.659, 21.054], [3.973, 7.042, 23.101], [5.902, 8.483, 23.18], [5.982, 9.898, 21.041], [0.003, 0.005, 25.114], [0.017, 1.43, 27.129], [2.015, 2.831, 27.127], [2.012, 4.207, 25.129], [0.086, 0.081, 29.172], [0.017, 1.43, 31.215], [1.998, 2.854, 31.216], [2.012, 4.212, 29.154], [0.013, 5.557, 25.197], [0.019, 7.028, 27.122], [2.002, 8.483, 27.139], [2.015, 9.907, 25.126], [7.99, 5.582, 29.082], [0.014, 7.034, 31.212], [2.08, 8.564, 31.197], [2.018, 9.917, 29.154], [3.995, 0.028, 25.132], [3.981, 1.429, 27.13], [5.978, 2.808, 27.142], [5.976, 4.208, 25.129], [3.917, 0.106, 29.159], [3.981, 1.433, 31.217], [5.995, 2.832, 31.199], [5.978, 4.21, 29.154], [3.976, 5.635, 25.114], [3.981, 7.034, 27.125], [5.996, 8.401, 27.056], [5.978, 9.903, 25.135], [3.995, 5.659, 29.17], [3.973, 7.042, 31.217], [5.902, 8.483, 31.296], [5.982, 9.898, 29.158]]}, "superlattice_after_relaxing": {"cell_A": [[7.992, 0.0, 0.0], [0.0, 11.302, 0.0], [0.0, 0.0, 32.215]], "symbols": ["Zn", "S", "Mg", "S", "Mg", "S", "Mg", "S", "Mg", "S", "Zn", "S", "Mg", "S", "Mg", "Se", "Mg", "S", "Mg", "S", "Mg", "S", "Mg", "S", "Mg", "S", "Mg", "S", "Mg", "Se", "Mg", "S", "Zn", "S", "Mg", "S", "Mg", "S", "Mg", "S", "Mg", "S", "Zn", "S", "Mg", "S", "Mg", "Se", "Mg", "S", "Mg", "S", "Mg", "S", "Mg", "S", "Mg", "S", "Mg", "S", "Mg", "Se", "Mg", "S", "Ge", "Ge", "Ge", "Ge", "Ge", "Ge", "Ge", "Ge", "Ge", "Ge", "Ge", "Ge", "Ge", "Sn", "Ge", "Ge", "Ge", "Ge", "Ge", "Ge", "Ge", "Ge", "Ge", "Ge", "Ge", "Ge", "Ge", "Ge", "Ge", "Ge", "Ge", "Sn", "Ge", "Ge", "Ge", "Ge", "Ge", "Ge", "Ge", "Ge", "Ge", "Ge", "Ge", "Ge", "Ge", "Sn", "Ge", "Ge", "Ge", "Ge", "Ge", "Ge", "Ge", "Ge", "Ge", "Ge", "Ge", "Ge", "Ge", "Ge", "Ge", "Ge", "Ge", "Sn"], "positions_A": [[0.019, -0.078, 0.928], [7.976, 1.155, 2.975], [1.995, 2.506, 3.007], [2.03, 3.993, 1.053], [7.944, -0.184, 4.998], [0.003, 1.136, 7.064], [1.996, 2.564, 6.987], [1.984, 3.962, 4.972], [0.021, 5.351, 1.224], [0.042, 6.874, 3.113], [1.978, 8.206, 2.893], [1.933, 9.737, 1.041], [0.018, 5.413, 5.06], [7.982, 6.81, 7.044], [1.929, 8.255, 7.037], [1.991, 9.629, 4.902], [3.978, 11.127, 1.056], [4.013, 1.182, 3.073], [5.997, 2.553, 2.966], [5.959, 4.03, 0.997], [4.052, -0.213, 5.043], [4.006, 1.181, 7.035], [6.007, 2.587, 6.986], [6.013, 3.988, 4.953], [3.968, 5.49, 1.035], [3.953, 6.903, 3.016], [6.011, 8.26, 2.989], [6.054, 9.799, 1.052], [3.982, 5.376, 4.932], [4.016, 6.835, 7.004], [6.075, 8.312, 6.987], [6.009, 9.67, 4.978], [0.016, -0.239, 9.002], [7.988, 1.142, 10.912], [1.989, 2.542, 10.918], [1.991, 3.983, 8.968], [7.943, -0.189, 12.957], [-0.012, 1.235, 15.003], [1.998, 2.648, 14.936], [1.986, 3.972, 12.883], [0.012, 5.408, 9.022], [0.044, 6.862, 10.984], [1.977, 8.213, 10.879], [1.94, 9.678, 9.022], [0.016, 5.402, 12.958], [7.973, 6.832, 14.972], [1.922, 8.304, 15.014], [1.99, 9.631, 12.865], [3.994, 11.053, 9.018], [4.008, 1.184, 10.994], [6.01, 2.562, 10.913], [6.007, 4.007, 8.971], [4.047, -0.209, 12.994], [4.008, 1.235, 15.005], [5.994, 2.696, 14.954], [6.007, 4.002, 12.878], [3.988, 5.371, 9.054], [3.949, 6.889, 10.968], [6.01, 8.254, 10.907], [6.061, 9.729, 8.967], [3.98, 5.366, 12.895], [4.016, 6.867, 14.986], [6.073, 8.373, 14.902], [6.003, 9.681, 12.869], [-0.001, 0.119, 17.162], [0.019, 1.716, 19.045], [2.005, 3.125, 19.023], [1.992, 4.322, 16.914], [0.084, 0.322, 21.061], [0.014, 1.684, 23.097], [1.994, 3.11, 23.118], [2.017, 4.47, 21.064], [0.014, 5.729, 17.103], [0.022, 7.32, 18.959], [2.003, 8.77, 19.073], [1.982, 10.009, 16.962], [7.987, 5.828, 20.908], [0.011, 7.289, 23.051], [2.078, 8.82, 23.118], [2.025, 10.176, 21.086], [3.998, 0.083, 17.125], [3.976, 1.707, 18.976], [5.986, 3.084, 19.064], [6.002, 4.332, 16.974], [3.917, 0.371, 21.014], [3.981, 1.694, 23.079], [5.996, 3.09, 23.116], [5.971, 4.463, 21.075], [3.984, 5.684, 17.187], [3.976, 7.31, 19.024], [5.991, 8.677, 18.928], [6.011, 10.017, 16.89], [3.997, 5.921, 21.064], [3.973, 7.304, 23.108], [5.902, 8.742, 23.203], [5.973, 10.146, 21.053], [0.002, 0.262, 25.113], [0.014, 1.695, 27.116], [2.015, 3.09, 27.153], [2.009, 4.464, 25.148], [0.085, 0.343, 29.142], [0.025, 1.505, 31.284], [1.999, 2.938, 31.11], [2.002, 4.499, 29.174], [0.013, 5.82, 25.169], [0.012, 7.285, 27.103], [2.003, 8.726, 27.169], [2.011, 10.161, 25.16], [7.979, 5.871, 29.08], [0.028, 7.077, 31.362], [2.04, 8.665, 31.106], [2.016, 10.187, 29.171], [3.99, 0.283, 25.105], [3.979, 1.682, 27.098], [5.972, 3.066, 27.164], [5.976, 4.47, 25.153], [3.915, 0.374, 29.127], [3.967, 1.513, 31.277], [5.988, 2.89, 31.088], [5.979, 4.48, 29.178], [3.974, 5.889, 25.108], [3.981, 7.276, 27.119], [5.988, 8.655, 27.088], [5.976, 10.162, 25.162], [3.997, 5.942, 29.183], [3.951, 7.185, 31.306], [5.931, 8.573, 31.238], [5.982, 10.16, 29.201]]}, "run_times": ["r²SCAN+rVV10 relaxation of a strained layer in VASP, 2 runs (32 atoms): 1,733 to 4,041 s each on 16 vCPUs (AMD EPYC, Intel Xeon).", "r²SCAN and HSE06 levels of a strained layer in VASP, 2 runs (32 atoms): 1,210 to 3,410 s each on 16 vCPUs (AMD EPYC).", "r²SCAN levels of a strained layer, without and with spin–orbit coupling, in VASP, 2 runs (32 atoms): 646 to 755 s each on 16 vCPUs (AMD EPYC, Intel Xeon).", "r²SCAN relaxation of the superlattice in VASP (128 atoms): 4,143 s on 60 vCPUs (AMD EPYC)."]}